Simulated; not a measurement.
{"formula": "La4IrPTe2", "space_group": "P2/m", "property": "plasma frequency and Fermi velocity", "method": {"name": "r²SCAN+rVV10", "program": "The DFT code and BoltzTraP2 26.3.1", "known_error": "In our tests on 28 metals, its plasma frequencies missed the measured ones by 13% in the median and were mostly too high, most of all in the magnets Fe and FeSn, at 1.7 and 2.6 times the measured."}, "notes": ["BoltzTraP2 interpolated the bands from 1664 irreducible k-points. The sums over the Fermi surface are at 300 K, without spin–orbit coupling. The plasma frequency is Drude's, unscreened. All electrons are taken to have one mean free path λ, which isn't calculated. Correlations that make electrons heavier are left out."], "values": {"plasma_frequency_eV": 2.08, "rms_fermi_velocity_1e5_m_per_s": 2.63, "resistivity_times_mean_free_path_1e-16_ohm_m2": 31.8, "lowest_plasma_frequency_eV": 1.6, "highest_plasma_frequency_eV": 2.28, "resistivity_times_mean_free_path_along_best_axis_1e-16_ohm_m2": 26.4, "resistivity_times_mean_free_path_along_worst_axis_1e-16_ohm_m2": 49.7}, "structure": {"cell": {"a": 7.527, "b": 4.342, "c": 7.842, "beta": 107.46}, "sites": [["La", "2m", 0.2471, 0, 0.7917], ["La", "2n", 0.2385, 0.5, 0.2162], ["Ir", "1a", 0, 0, 0], ["P", "1e", 0.5, 0.5, 0], ["Te", "1f", 0, 0.5, 0.5], ["Te", "1g", 0.5, 0, 0.5]], "relaxed_in": "r²SCAN+rVV10", "starting_structure": "a calculated one from the Alexandria database"}, "ground_state": {"method": "r²SCAN+rVV10", "program": "dft", "energy_above_hull_meV_per_atom": 35, "magnetic_order": "none"}, "notes_on_the_results": {"notes": ["The plasma frequency is 1.60 eV at 14° from [10−1] and 2.28 across that direction, with a root mean square of 2.08. On their own k-mesh, these sums have 0.73 states per eV and atom at the Fermi level.", "The resistivity times λ is 26.4 × 10⁻¹⁶ Ω m² along b, 27.5 at 11° from the normal to the bc plane and 49.7 at 11° from c, with a harmonic mean of 31.8."]}, "run_times": {"this_property": ["r²SCAN+rVV10 single point with band energies, 7 runs (8 atoms, 200 k-points): from 13 s (bands at 91 k-points) to 48 s (bands at 1,664 k-points) on 16 vCPUs (AMD EPYC), summing to 2.7 min.", "BoltzTraP2, band interpolation and Boltzmann transport, 4 runs (8 atoms, 3 bands): from 2 s (91 irreducible k-points) to 11 s (1,664 irreducible k-points) on 4 vCPUs (Intel Xeon), summing to 18 s.", "Together these used 45 vCPU-minutes."]}}